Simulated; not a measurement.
{"formula": "VO2", "space_group": "C2/m", "property": "surface energy and work function", "of": {"face": "(0 0 1)", "termination": "O, with V at 1.63 Å beneath it as cut"}, "method": {"name": "r²SCAN on a slab", "program": "dft", "known_error": "In our r²SCAN tests on four faces of Fe and Ni, work functions were 0.25 to 1.0 eV too low, and Fe's mean surface energy matched measurement; other magnets' are untested."}, "notes": ["The slab was started in the crystal's magnetic order, and no other was tried at the face.", "The surface stress is rough: in our test on one face of a metal, it went from 0.8 to 1.9 N/m with the mesh and the thickness.", "The moments are sizes, for each element's outermost atoms, however deep those lie. Each is within a sphere whose radius is about 0.4 of its atom's shortest bond, so a change in that bond at the face changes the value by that alone.", "The cut parts a slightly buckled plane of atoms, and a face that ends in the whole plane can have very different values.", "The cut breaks 9.1 V–O (1.97 Å) bonds per nm², for the two new faces together.", "The slab's atoms weren't shaken in DFT, so any distortion that orders the orbitals at the face may have been missed. In our tests with a U on six faces whose ions have a choice of orbitals, shaking lowered two surface energies, by 12 and 23%.", "The slab is bare and stoichiometric. A learned potential (PET-OMat) chose its cut and starting positions, from which r²SCAN relaxed it. A reconstruction may have been missed, and no other thickness was tried.", "The remaining notes are on the crystal's structure and ground state.", "Without a U, r²SCAN can turn an insulating oxide or halide with moments into a metal.", "r²SCAN can give a metal moments that are too large, or that the real one lacks, and can choose the wrong order."], "caution": "Some of these results are doubtful; see the notes after them.", "values": {"surface_energy_J_per_m2": 0.64, "work_function_eV": 6.04, "tensile_surface_stress_averaged_over_directions_N_per_m": 1.8, "outer_atoms_move_out_from_slab_middle_A": {"O": 0.06}, "moment_within_spheres_of_topmost_atoms_μB": {"V": 0.26}, "their_moment_within_spheres_in_the_crystal_μB": {"V": 0.57}}, "measured": ["Measured on VO2 (P21/c): work function 4.81 eV."], "structure": {"cell": {"a": 11.998, "b": 3.655, "c": 6.439, "beta": 106.64}, "sites": [["V", "4i", 0.1012, 0, 0.1896], ["V", "4i", 0.1927, 0, 0.7706], ["O", "4i", 0.0607, 0, 0.8715], ["O", "4i", 0.1346, 0, 0.5068], ["O", "4i", 0.2693, 0, 0.1582], ["O", "4i", 0.3624, 0, 0.7905]], "relaxed_in": "r²SCAN", "starting_structure": "a measured one from the Crystallography Open Database", "slab": {"atoms": 24, "thickness_A": 12.3, "surface_cell": {"a": 3.66, "b": 6.27, "gamma": 106.9}}}, "ground_state": {"method": "r²SCAN", "program": "dft", "energy_above_hull_meV_per_atom": 0, "magnetic_order": "ferromagnetic"}, "notes_on_the_results": {"notes": ["In r²SCAN+U (U = 1 eV on V) the crystal is a metal. Here it's relaxed and cut without the U, which our slabs keep only for closed shells, or for magnets with a clear gap. The slab's d or f electrons may still have settled in other orbitals than the crystal's, which isn't checked directly.", "Another cut of this face, which the learned potential puts about as low or lower, wasn't calculated to the end or failed a check."]}, "run_times": {"this_property": ["The learned potential PET-OMat, first guess at the structure, which DFT may not use (12 atoms): 8 s on 4 vCPUs (Intel Xeon).", "The learned potential PET-OMat, screening and relaxations of candidate slabs, 3 runs (at most 96 atoms): from 75 s (1 face) to 5.4 min (14 faces) on 16 vCPUs, summing to 8.3 min.", "r²SCAN relaxation in a fixed cell, 4 runs (spin-polarised, cell with vacuum): from 28 s (24 atoms, 60 k-points, 7 steps) to 5.1 min (72 atoms, 24 k-points, 13 steps) on 16 vCPUs (AMD EPYC), summing to 7.9 min.", "r²SCAN single point, 4 runs (spin-polarised, cell with vacuum): from 35 s (24 atoms, 135 k-points) to 3.2 min (72 atoms, 45 k-points) on 16 vCPUs (AMD EPYC), summing to 5.7 min.", "r²SCAN single point, 2 runs (12 atoms, spin-polarised): 5 s (1,485 k-points) and 5 s (1,620 k-points) on one H100 GPU.", "r²SCAN single point (12 atoms, 1,620 k-points, spin-polarised): 2.0 min on 4 vCPUs (AMD EPYC 9R45).", "Together these used 6.0 vCPU-hours and 9 s of an H100.", "These runs were for 4 cuts of its faces together."]}}